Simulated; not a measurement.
{"formula": "MgTi3Ir4", "space_group": "R-3m", "property": "magnetic moments under pressure", "method": {"name": "r²SCAN, from cells of slightly less and more volume with the shape and atoms relaxed, at 0 K", "program": "dft", "known_error": "In our tests of r²SCAN on three strongly magnetic metals, the net moment's fall with pressure was within 12% of the measured one in two of them, but three times too small in YFe₂, and in 29 crystals whose d ln m/d ln V was 1 or more, another meta-GGA found no magnetic order in half, and typically differed by a factor of two in the rest."}, "notes": ["The values leave out spin–orbit coupling.", "The remaining notes are on the crystal's structure and ground state.", "The magnetic orders were compared without spin–orbit coupling, which is strong on Ir, and can change which is lowest."], "caution": "Some of these results are doubtful; see the notes after them.", "values": {"log_moment_slope_with_log_volume": 2.8, "hydrostatic_bulk_modulus_GPa": 205}, "structure": {"cell": {"a": 4.386, "c": 21.456}, "sites": [["Mg", "3a", 0, 0, 0], ["Ti", "3b", 0, 0, 0.5], ["Ti", "6c", 0, 0, 0.2528], ["Ir", "6c", 0, 0, 0.1287], ["Ir", "6c", 0, 0, 0.3783]], "relaxed_in": "r²SCAN", "starting_structure": "a calculated one from the Alexandria database"}, "ground_state": {"method": "r²SCAN", "program": "dft", "energy_above_hull_meV_per_atom": 56, "magnetic_order": "ferromagnetic"}, "notes_on_the_results": {"notes": ["With 2% less and more volume (steps of 0.02 in ln V), and the shape and atoms relaxed, in the same magnetic order, the pressure changes by +4.28 and −3.91 GPa, which is a bulk modulus of 205 GPa. Each 1% of volume changes a by 0.33% and c by 0.35%.", "The integral of the spin density's size, which is 0.24 μB per atom, changes by −6.08% when squeezed and by +5.12% when stretched, so d ln m/d ln V is 2.80. The net moment changes by −0.104 and +0.085 μB per formula unit.", "In this method a strain lowers the structure's energy, so it is mechanically unstable, and these results are for it with its symmetry kept.", "The remaining notes are on the crystal's structure and ground state.", "DFT often gives a metal weak moments that the real one lacks, so this one's may not be real."]}, "run_times": {"this_property": ["r²SCAN relaxation in a fixed cell, 5 runs (8 atoms, 864 k-points, spin-polarised): from 17 s (3 steps) to 24 s (2 steps) on 16 vCPUs, summing to 1.7 min."]}}